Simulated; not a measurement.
{"formula": "LaCeH2Cl4", "space_group": "P-6m2", "property": "Bader charges", "method": {"name": "r²SCAN+rVV10, with Bader's analysis of the density", "program": "our DFT code", "known_error": "In our tests on over 100 crystals, our DFT code's and VASP's mean charges of an element differed by 0.01 e in the median, and by about 0.3 e at most, in perchlorates, where our DFT code's match a calculation with all the electrons."}, "notes": ["A Bader charge is not an oxidation state: in a salt it's usually smaller, and in an alloy it also counts how the atoms share the space.", "Our own script averages the atoms' charges, and gives any maximum of the density on a bond between two like atoms of a non-metal or metalloid to those atoms.", "The remaining notes are on the crystal's structure and ground state.", "r²SCAN leaves the 4f electron of trivalent Ce at the Fermi level, which can make an insulator a metal. A partly filled 4f shell has several states in r²SCAN, and a calculation can end in one that is up to 0.1 eV per atom above the lowest.", "r²SCAN+rVV10 can choose the wrong magnetic order, or give one to a crystal that really has none."], "caution": "The crystal's structure or ground state is in some doubt; see the notes after the results.", "values": {"mean_charges_e": {"La": 2.0, "Ce": 1.98, "H": -0.58, "Cl": -0.7}, "mean_basin_volumes_Å3": {"La": 19.5, "Ce": 19.0, "H": 8.0, "Cl": 30.7}}, "structure": {"cell": {"a": 4.001, "c": 12.846}, "sites": [["La", "1a", 0, 0, 0], ["Ce", "1b", 0, 0, 0.5], ["H", "1c", "1/3", "2/3", 0], ["H", "1f", "2/3", "1/3", 0.5], ["Cl", "2h", "1/3", "2/3", 0.3631], ["Cl", "2i", "2/3", "1/3", 0.1393]], "relaxed_in": "r²SCAN+rVV10", "starting_structure": "a calculated one from the Open Quantum Materials Database"}, "ground_state": {"method": "r²SCAN+rVV10", "program": "our DFT code", "energy_above_hull_meV_per_atom": 1, "magnetic_order": "antiferromagnetic", "kind_of_order_is_decided_in_this_method": false}, "notes_on_the_results": {"notes": ["The remaining notes are on the crystal's structure and ground state.", "The magnetic order is undecided, since the states that were compared may fill their orbitals differently.", "Beside the open 4f shell of trivalent Ce, the gap in r²SCAN+rVV10 usually opens at the 4f levels, and one of this size was typically a third of HSE06's in our tests."]}, "run_times": {"this_property": ["Our DFT code, r²SCAN+rVV10 single point with Bader charges (32 atoms, 144 k-points, spin-polarised): 5.4 min on 16 vCPUs (Intel Xeon)."]}}